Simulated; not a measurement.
{"formula": "CuFeI4", "space_group": "I-4", "property": "relaxed structure and formation energy", "method": {"name": "r²SCAN+U+rVV10 (U = 2.5 eV on Fe)", "program": "our DFT code", "known_error": "On oxides and halides with a U in our tests, it missed measured formation enthalpies by 0.03 eV per atom and volumes by 2% on average. Its competing phases and elements may have used any of our builds. Put on one zero, their energies agreed within 0.13 meV per atom in nine of ten, but about one magnetic run in fifty ended in another state."}, "notes": ["A learned potential took the relaxation's first steps, and DFT finished it. No distortion of lower symmetry was looked for, except any that an order of spins or orbitals brings, so the crystal may be unstable against one.", "The values with spin–orbit coupling rest on a further run, with no atom moved and the spins started along c. All the others leave it out. In our tests on six compounds, our DFT code and VASP differed by 0.01 eV per atom on average in the coupling's effect on the formation energy.", "The hull is built from a list of measured and predicted phases of these elements, in the same method. Most of those were relaxed by a learned potential and then loosely by DFT, which in a few left the potential's cell as it was.", "The energies of the metals with a U, and of O₂, F₂ and Cl₂, each have a shift that is fitted to measured formation enthalpies.", "The formation energy is relative to fcc Cu, Fe's fitted energy and solid I₂.", "r²SCAN binds monovalent Cu in halides too weakly against divalent Cu and the metal, by 0.3 to 0.5 eV for each Cu atom in our tests against measurement. So it makes the real CuCl, CuBr and CuI unstable, and halides with less Cu too stable.", "Its gap is called direct or indirect in the zone of the magnetic cell, which is twice as large as the crystal's primitive cell and folds its bands.", "In our tests on five chlorides and bromides, the gap in r²SCAN with a U was up to 1.5 eV too narrow.", "With spin–orbit coupling a gap in r²SCAN+U+rVV10 is usually too narrow, so it needn't be nearer the real one than the gap without.", "r²SCAN+U+rVV10 can choose the wrong magnetic order, or give one to a crystal that really has none."], "values": {"formation_energy_eV_per_atom": -0.244, "energy_above_hull_meV_per_atom": 56, "band_gap_eV": 0.84, "gap_is_direct": false, "least_direct_gap_eV": 0.93, "density_g_per_cm3": 4.96, "volume_Å3_per_atom": 34.98, "magnetic_order": "antiferromagnetic", "kind_of_order_is_decided_in_this_method": true, "net_moment_μB_per_formula_unit": 0.0, "formation_energy_with_spin_orbit_eV_per_atom": -0.234, "band_gap_with_spin_orbit_eV": 0.64, "dimensions_of_bonding": 3, "is_polar": false, "nearest_neighbours_Å": {"Fe–I": 2.58, "Cu–I": 2.59}, "neighbours": {"Cu": "4 I at 2.59 Å [CuI₄ tetrahedron]", "Fe": "4 I at 2.58 Å [FeI₄ tetrahedron]", "I": "1 Fe at 2.58 Å and 1 Cu at 2.59 Å (Fe–I–Cu 108°)"}, "lowest_mixture_of_other_formulas": [{"formula": "FeI2", "space_group": "C2/m", "share_of_atoms": 0.5, "formation_energy_eV_per_atom": -0.431, "structure_is_from": "the Materials Project"}, {"formula": "Cu3I4", "space_group": "P-43m", "share_of_atoms": 0.389, "formation_energy_eV_per_atom": -0.217, "structure_is_from": "OQMD"}, {"formula": "I2", "share_of_atoms": 0.111}], "energy_above_that_mixture_meV_per_atom": 56}, "structure": {"cell": {"a": 6.058, "c": 11.436}, "sites": [["Cu", "2a", 0, 0, 0], ["Fe", "2c", 0, 0.5, 0.25], ["I", "8g", 0.2515, 0.2529, 0.1242]], "relaxed_in": "r²SCAN+U+rVV10 (U = 2.5 eV on Fe)", "before_relaxation": {"source": "a calculated one, made by putting other elements into a structure from the Materials Project or the Crystallography Open Database and relaxing it with the learned potential PET-OMat", "space_group": "I-4", "cell": {"a": 6.4, "c": 11.45}, "sites": [["Cu", "2a", 0, 0, 0], ["Fe", "2c", 0, 0.5, 0.25], ["I", "8g", 0.2269, 0.2562, 0.1247]]}}, "notes_on_the_results": {"notes": ["Through its 4 I, Cu shares corners with 4 Fe. Through its 4 I, Fe shares corners with 4 Cu.", "Another structure of this formula, one from our own calculations in space group I222, lies 14 meV per atom below the crystal. That structure has a formation energy of −0.258 eV per atom and 35.1 Å³ per atom, and is listed with 6 atoms in its primitive cell. On its own mesh of k-points, that structure's gap is 0.9 eV in r²SCAN+U+rVV10 (a full calculation may find another magnetic order, and a gap that differs by about 1 eV).", "Occupations of the d shells' natural orbitals, out of 1 for each spin, with U = 2.5 eV on Fe: Fe, majority 1.00 × 5 and minority 0.39, 0.30 × 2, 0.11, 0.10."]}, "run_times": {"relaxation_and_ground_state": ["Our DFT code, r²SCAN+U+rVV10 single point, 8 runs (spin-polarised): from 15 s (6 atoms, 36 k-points) to 45 s (6 atoms, 4×4×4 k-mesh) on 4 vCPUs (Intel Xeon), summing to 4.3 min.", "Our DFT code, r²SCAN+U+rVV10 single point, 2 runs (12 atoms, spin-polarised): 16 s (100 k-points) and 18 s (32 k-points, light settings) on 16 vCPUs.", "Our DFT code, r²SCAN+U+rVV10 relaxation (6 atoms, 75 k-points, spin-polarised, 7 steps): 15 s on 16 vCPUs (AMD EPYC).", "Our DFT code, r²SCAN+U+rVV10 single point (6 atoms, 4×4×4 k-mesh, light settings): 31 s on 4 vCPUs (Intel Xeon).", "Our DFT code, r²SCAN+U+rVV10 single point with band energies, 3 runs (12 atoms, spin-polarised): from 9 s (36 k-points, bands at 11 k-points) to 76 s (100 k-points, bands at 30 k-points) on 16 vCPUs, summing to 2.5 min.", "Our DFT code, r²SCAN+U+rVV10+SOC single point with band energies, 2 runs (12 atoms, 36 k-points): 19 s (with a search for the band edges over many further k-points) and 22 s (bands at 11 k-points) on 16 vCPUs (AMD EPYC).", "Together these used 83 vCPU-minutes."]}}